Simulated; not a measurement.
{"formula": "ZnS", "space_group": "F-43m", "property": "relaxed structure and ground state", "method": {"name": "rVV10", "program": "VASP 6.6.1", "in_general": "The crystal is relaxed with density functional theory in VASP, a plane-wave PAW code, using rVV10, a nonlocal van der Waals functional, with spin. DFT starts from a learned potential's guess (PET-MAD or PET-OMat) where that lies near the starting structure, and from the starting structure too where the guess goes far. A few collinear magnetic orders are tried wherever a moment survives, and the relaxation keeps the starting symmetry unless such an order lowers it. All this is at 0 K, for perfectly ordered crystals, without zero-point energy, spin–orbit coupling or a Hubbard U. VASP gives the energies, forces and stresses, and our own optimiser moves the atoms and the cell, with the stress corrected for the finite cutoff."}, "structure": {"cell": {"a": 5.458}, "sites": [["Zn", "4a", 0, 0, 0], ["S", "4c", 0.25, 0.25, 0.25]], "relaxed_in": "rVV10", "starting_structure": "a measured one from the Crystallography Open Database", "before_relaxation": {"space_group": "F-43m", "cell": {"a": 5.409}, "sites": [["Zn", "4a", 0, 0, 0], ["S", "4c", 0.25, 0.25, 0.25]]}}, "values": {"volume_Å3_per_atom": 20.32, "density_g_per_cm3": 3.98, "formation_energy_eV_per_atom": -0.86, "band_gap_eV": 1.76, "least_direct_gap_eV": 1.76, "magnetic_order": "none"}, "measured": ["Measured at an unlisted temperature: a = 5.409 Å (Skinner, American Mineralogist 46, 1399, 1961; COD 9000107). The relaxed volume is 2.7% larger."], "notes_on_the_results": {"notes": ["Relaxed ZnS: space group F-43m, 2 atoms in the primitive cell, 20.32 Å³ per atom, 3.98 g/cm³", "Neighbours: Zn has 4 S at 2.36 Å [ZnS₄ tetrahedron]. S has 4 Zn at 2.36 Å. The shortest Zn–Zn distance is 3.86 Å.", "Formation energy: −0.860 eV per atom, from hcp Zn (space group P6_3/mmc) and orthorhombic S₈ (space group Fddd).", "Magnetism: no moments survive from a start with parallel spins.", "Band gap (rVV10): 1.76 eV, direct, at Γ."]}, "run_times": {"this_calculation": ["VASP, rVV10 single point, 2 runs (2 atoms): 11 s (5×5×5 k-mesh, spin-polarised, light settings) and 14 s (8×8×8 k-mesh) on 16 vCPUs.", "The learned potential PET-OMat, finite-difference Hessian to precondition DFT's relaxation (2 atoms): 9 s on 4 vCPUs (Intel Xeon).", "VASP, rVV10 relaxation (2 atoms, 5×5×5 k-mesh, 3 steps): 17 s on 16 vCPUs (AMD EPYC).", "VASP, rVV10 single point with band energies (2 atoms, 6×6×6 k-mesh, bands at 70 k-points): 16 s on 16 vCPUs (AMD EPYC).", "Together these used 16 vCPU-minutes."]}}